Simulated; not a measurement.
{"formula": "Li5BSe4", "space_group": "Pmmn", "property": "relaxed structure and formation energy", "method": {"name": "r²SCAN", "program": "dft", "known_error": "On compounds other than oxides and halides in our tests, it missed measured formation enthalpies by 0.06 eV per atom and volumes by 1.6% on average. Its competing phases and elements may have used any of our builds. Put on one zero, their energies agreed within 0.13 meV per atom in nine of ten, but about one magnetic run in fifty ended in another state."}, "notes": ["The hull is built from a list of measured and predicted phases of these elements, in the same method. Most of those were relaxed by a learned potential and then loosely by DFT, which in a few left the potential's cell as it was.", "A label such as Li1 counts that element's sites, in the structure's order.", "The formation energy is relative to bcc Li, α-rhombohedral B and trigonal Se.", "Our list of phases has no other structure of this formula, so none was compared.", "The gap in r²SCAN is typically 20 to 30% too narrow, by our tests."], "values": {"formation_energy_eV_per_atom": -1.069, "energy_above_hull_meV_per_atom": 58, "cohesive_energy_eV_per_atom": 3.49, "band_gap_eV": 3.11, "gap_is_direct": false, "least_direct_gap_eV": 3.14, "density_g_per_cm3": 3.16, "volume_Å3_per_atom": 19.01, "magnetic_order": "none", "dimensions_of_bonding": 3, "is_polar": false, "nearest_neighbours_Å": {"B–Se": 2.1, "Li–Se": 2.54}, "neighbours": {"Li1": "4 Se (2 at 2.61 and 2 at 2.62 Å) [LiSe₄ tetrahedron, angles 105 to 125°]", "Li2": "4 Se (2 at 2.54, 1 at 2.56 and 1 at 2.59 Å) [LiSe₄, with angles of 83 to 127°]", "B": "4 Se at 2.10 Å", "Se1": "1 B at 2.10 Å and 5 Li (4 at 2.54 and 1 at 2.62 Å)", "Se2": "1 B at 2.10 Å and 5 Li (2 at 2.56, 2 at 2.59 and 1 at 2.61 Å)"}, "shortest_distances_of_other_pairs_Å": {"Li–Li": 3.0}, "lowest_mixture_of_other_formulas": [{"formula": "Li2Se", "space_group": "Fm-3m", "share_of_atoms": 0.634, "formation_energy_eV_per_atom": -1.429, "structure_is_from": "the Materials Project"}, {"formula": "Li2B2Se5", "space_group": "C2/c", "share_of_atoms": 0.266, "formation_energy_eV_per_atom": -0.613, "structure_is_from": "the Materials Project"}, {"formula": "Li4B9Se9", "space_group": "P-1", "share_of_atoms": 0.1, "formation_energy_eV_per_atom": -0.576, "structure_is_by_analogy": true}], "energy_above_that_mixture_meV_per_atom": 58}, "structure": {"origin_choice": 2, "cell": {"a": 7.83, "b": 8.119, "c": 5.981}, "sites": [["Li", "2a", 0.25, 0.25, 0.1718], ["Li", "8g", 0.0124, 0.5439, 0.2565], ["B", "2b", 0.25, 0.75, 0.7702], ["Se", "4e", 0.25, -0.0359, 0.9684], ["Se", "4f", -0.0243, 0.25, 0.4198]], "relaxed_in": "r²SCAN", "before_relaxation": {"source": "a guess, made by putting other elements into a known structure and scaling its cell", "space_group": "Pmmn", "origin_choice": 2, "cell": {"a": 7.636, "b": 7.876, "c": 5.634}, "sites": [["Li", "2a", 0.25, 0.25, 0.2125], ["Li", "8g", 0.0117, 0.535, 0.2504], ["B", "2b", 0.25, 0.75, 0.761], ["Se", "4e", 0.25, 0.004, 0.9862], ["Se", "4f", 0.0114, 0.25, 0.4624]]}}, "notes_on_the_results": {"notes": ["DFT reaches this structure both by itself and after a learned potential has taken the relaxation's first steps. No distortion of lower symmetry was looked for, except any that an order of spins or orbitals brings, so the crystal may be unstable against one.", "Through its 4 Se, Li1 shares edges with 4 Li, and corners with 8 Li (Li–Se–Li 91 to 114°) and 4 B. Through its 4 Se, Li2 shares edges with 3 Li and 1 B, and corners with 10 Li (Li–Se–Li 82 to 164°) and 2 B. Through its 4 Se, B shares edges with 4 Li, and corners with 12 Li.", "No moments survive from a start with parallel spins.", "The band gap is indirect, from Γ to a point near k = (0, 0, 0.18). At their nearest, the two edges' k-points lie 0.18 Å⁻¹ apart. The least direct gap lies at a point near k = (0, 0, 0.15). Here k is in the reciprocal axes of the conventional cell."]}, "run_times": {"relaxation_and_ground_state": ["The learned potential PET-MAD, first guess at the structure, which DFT may not use (20 atoms): 14 s on 4 vCPUs (AMD EPYC).", "r²SCAN single point, 3 runs (20 atoms): from 13 s (24 k-points, spin-polarised) to 31 s (120 k-points) on 4 vCPUs, summing to 59 s.", "r²SCAN relaxation, 3 runs (20 atoms): from 7 s (16 k-points, 2 steps) to 23 s (24 k-points, 5 steps) on 4 vCPUs, summing to 51 s.", "r²SCAN single point with band energies (20 atoms, 24 k-points, bands at 53 k-points): 7 s on 16 vCPUs (AMD EPYC).", "r²SCAN single point with band energies (20 atoms, 24 k-points, bands at 13 k-points): 19 s on 4 vCPUs (Intel Xeon).", "Together these used 11 vCPU-minutes."]}}